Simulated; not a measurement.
{"formula": "Ca3Ag2In", "space_group": "Cmmm", "property": "electric field gradients and quadrupole couplings", "method": {"name": "r²SCAN", "program": "dft", "known_error": "In our tests on 74 crystals, 83 quadrupole couplings of various elements lay typically 10% from the measured ones, and within 25% four times in five, though small ones can be far off."}, "notes": ["The gradients are for atoms at rest. Vzz is the tensor's principal value of largest size. A coupling is the size of eQVzz/h, for the isotope's tabulated quadrupole moment Q (Stone, IAEA, INDC(NDS)-0833, 2021). A site's number counts its element's sites in the structure's order.", "Spin–orbit coupling is left out, which can move the gradients at and beside In. In our tests it moved some heavy elements' by next to nothing, and Bi's in Bi₂Se₃ by over half."], "caution": "Some of these results are doubtful; see the notes after them.", "values": {"sites": {"Ca1": {"Vzz_1e21_V_per_m2": 1.01, "asymmetry": 0.84, "isotope": "43Ca", "quadrupole_coupling_size_MHz": 1.0, "highest_NQR_line_MHz": 0.198}, "Ca2": {"Vzz_1e21_V_per_m2": -0.57, "asymmetry": 0.59, "isotope": "43Ca", "quadrupole_coupling_size_MHz": 0.566, "highest_NQR_line_MHz": 0.117}, "Ag": {"Vzz_1e21_V_per_m2": -1.28, "asymmetry": 0.61}, "In": {"Vzz_1e21_V_per_m2": 7.64, "asymmetry": 0.16, "Vzz_axis": "along c", "isotope": "115In", "quadrupole_coupling_size_MHz": 143, "highest_NQR_line_MHz": 23.7}}}, "structure": {"cell": {"a": 5.342, "b": 15.901, "c": 3.688}, "sites": [["Ca", "2a", 0, 0, 0], ["Ca", "4i", 0, 0.3286, 0], ["Ag", "4j", 0, 0.1605, 0.5], ["In", "2c", 0.5, 0, 0.5]], "relaxed_in": "r²SCAN", "starting_structure": "a calculated one from the Alexandria database"}, "ground_state": {"method": "r²SCAN", "program": "dft", "energy_above_hull_meV_per_atom": 20, "magnetic_order": "none"}, "notes_on_the_results": {"notes": ["By Löwdin's projections, In's p orbital along the axis of Vzz holds 0.76 electrons, and the two across it 1.00 each on average. These counts move charge from anions to cations, so they compare only between sites with like neighbours, and to about 0.03 electron. In our tests such counts followed large changes of a gradient, but not always those of about 10%.", "At Ca1, Ca2 and Ag, a coarser mesh of k-points may change the gradient by up to a quarter, or by 0.04 × 10²¹ V/m² where it is small.", "Where the asymmetry is near 1, Vzz's sign and axis say little."]}, "run_times": {"this_property": ["r²SCAN single point with electric field gradients (6 atoms, 2,688 k-points): 10 s on 16 vCPUs (AMD EPYC).", "r²SCAN single point with electric field gradients (6 atoms, 1,188 k-points): 20 s on 4 vCPUs (AMD EPYC).", "r²SCAN single point (6 atoms, 560 k-points): 22 s on 4 vCPUs (AMD EPYC).", "Together these used 5.5 vCPU-minutes."]}}